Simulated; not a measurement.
{"formula": "ScZrAu2Ga2", "space_group": "P-6m2", "property": "surface energy and work function", "of": {"face": "(1 0 -1 0)", "terminations": ["half a plane of Au, with 2 Ga at 1.26 Å beneath it as cut", "half a plane of Au, with ScZr at 1.26 Å beneath it as cut"]}, "method": {"name": "r²SCAN on a slab", "program": "dft", "known_error": "In our r²SCAN tests, work functions were 0.2 eV too low on average and up to 0.7 (37 faces of 16 crystals), and five elements' mean surface energies within 21% of measurement; compounds' are untested."}, "notes": ["The surface stress is rough: in our test on one face of a metal, it went from 0.8 to 1.9 N/m with the mesh and the thickness.", "The cut leaves half of one plane on each side, and a face that ends in a whole plane can have very different values.", "The slab's two sides differ, so its energy and stress are their means, and any pair of numbers is in the order of the terminations.", "The slab is bare and stoichiometric. A learned potential (PET-OMat) chose its cut and starting positions, from which r²SCAN relaxed it, with its middle held. A reconstruction may have been missed, and no other thickness was tried.", "The values leave out spin–orbit coupling."], "structure": {"cell": {"a": 4.368, "c": 6.674}, "sites": [["Sc", "1a", 0, 0, 0], ["Zr", "1b", 0, 0, 0.5], ["Au", "2h", "1/3", "2/3", 0.2239], ["Ga", "2i", "2/3", "1/3", 0.2874]], "relaxed_in": "r²SCAN", "starting_structure": "a calculated one from the Open Quantum Materials Database", "slab": {"atoms": 48, "thickness_A": 15.1, "surface_cell": {"a": 6.67, "b": 8.74, "gamma": 90.0}}}, "values": {"mean_surface_energy_J_per_m2": 1.77, "work_function_eV": [4.39, 4.52], "mean_tensile_surface_stress_averaged_over_directions_N_per_m": 1.8, "outer_atoms_move_out_from_slab_middle_A": [{"Au": -0.35}, {"Au": 0.02}]}, "ground_state": {"method": "r²SCAN", "program": "dft", "energy_above_hull_meV_per_atom": 22, "magnetic_order": "none"}, "notes_on_the_results": {"notes": ["The cut breaks 10.3 Au–Ga (2.56 Å), 10.3 Sc–Au (2.93 Å), 10.3 Zr–Au (3.12 Å), 6.9 Sc–Ga (3.17 Å) and 6.9 Zr–Ga (2.89 Å) bonds per nm², for the two new faces together.", "Another cut of this face gives 1.89 J/m², as the mean of its two sides."]}, "run_times": {"this_property": ["The learned potential PET-OMat, first guess at the structure, which DFT may not use (6 atoms): 9 s on 4 vCPUs (AMD EPYC).", "The learned potential PET-OMat, screening and relaxations of candidate slabs, 3 runs (at most 112 atoms): from 45 s (1 face) to 3.8 min (12 faces) on 16 vCPUs, summing to 5.8 min.", "r²SCAN relaxation in a fixed cell, 6 runs (cell with vacuum): from 10 s (12 atoms, 81 k-points, 4 steps) to 7.2 min (60 atoms, 25 k-points, 6 steps) on 16 vCPUs (Intel Xeon), summing to 15 min.", "r²SCAN single point, 4 runs: from 32 s (6 atoms, 1,690 k-points) to 2.6 min (6 atoms, 1,820 k-points) on 4 vCPUs (Intel Xeon), summing to 5.6 min.", "r²SCAN single point, 8 runs: from 45 s (24 atoms, 104 k-points, cell with vacuum) to 4.2 min (60 atoms, 49 k-points, cell with vacuum) on 16 vCPUs (Intel Xeon), summing to 14 min.", "Together these used 9.7 vCPU-hours.", "These runs were for 6 cuts of its faces together."]}}